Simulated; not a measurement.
{"material": "amorphous Ge₃₄As₃₀Te₂₂Se₁₄", "nominal_atomic_percent": {"As": 30.0, "Ge": 34.0, "Se": 14.0, "Te": 22.0}, "how_its_cells_were_made": "A learned potential (a NEP) cooled 6 melts of about 100 atoms (starting temperature 1200 K) at 0.7 K/ps, under 0.3 GPa, and another, PET-MAD, annealed them. VASP, in r²SCAN+rVV10 without spin, then relaxed each glass's atoms and volume at 0 K. The melts were cooled under a load, which was chosen to bring six trial glasses near their measured densities. So fast a quench leaves more disorder than a real glass has, and the composition may really crystallise or unmix.", "cell": "Number 2 of 6. One cell's values scatter about the glass's.", "atoms_in_the_cell": {"As": 30, "Ge": 34, "Se": 14, "Te": 22}, "structure": {"method": "A learned potential's quench, last relaxed in r²SCAN+rVV10 by our DFT code.", "cubic_cell_side_angstrom": 14.136, "positions_angstrom": {"As": [[3.9, 2.25, 13.84], [1.32, 13.04, 11.92], [13.16, 0.74, 8.84], [5.58, 3.41, 12.47], [6.14, 1.91, 6.1], [10.4, 7.31, 1.89], [0.48, 12.05, 5.19], [1.81, 13.7, 6.42], [2.54, 9.66, 10.46], [12.6, 11.66, 6.58], [0.31, 11.16, 12.98], [12.94, 4.3, 0.34], [8.49, 6.03, 0.03], [13.32, 8.79, 4.5], [13.63, 11.5, 8.78], [6.62, 6.39, 11.17], [10.24, 11.04, 0.25], [0.53, 6.77, 11.72], [1.86, 4.2, 2.86], [11.92, 0.67, 4.98], [11.98, 5.4, 12.47], [5.48, 13.68, 6.51], [13.13, 2.74, 5.41], [7.54, 7.94, 12.92], [8.85, 5.76, 10.21], [0.34, 6.75, 3.53], [6.91, 3.09, 2.24], [11.56, 13.82, 7.23], [11.41, 2.43, 9.29], [5.29, 1.38, 1.56]], "Ge": [[4.89, 10.16, 10.75], [7.27, 1.61, 12.3], [1.55, 9.72, 5.12], [3.85, 2.6, 5.49], [1.15, 0.67, 13.77], [6.54, 4.53, 0.32], [7.49, 12.61, 9.51], [11.49, 3.67, 7.11], [3.75, 1.16, 3.48], [11.03, 9.15, 3.51], [0.94, 4.81, 13.28], [6.33, 8.37, 9.72], [12.72, 6.3, 1.83], [9.26, 8.01, 11.17], [1.35, 11.53, 1.18], [4.92, 8.0, 4.07], [8.39, 7.08, 3.97], [2.9, 4.33, 0.62], [3.89, 12.93, 12.67], [11.31, 8.86, 0.07], [3.19, 5.0, 9.24], [5.59, 2.28, 8.45], [13.02, 7.41, 6.49], [7.75, 10.74, 4.32], [2.38, 9.33, 7.96], [9.82, 1.87, 4.64], [5.48, 7.78, 7.47], [2.45, 3.03, 7.59], [12.18, 12.26, 13.32], [9.61, 4.85, 12.35], [12.8, 3.78, 10.78], [0.45, 1.64, 7.06], [8.88, 1.58, 1.55], [8.6, 11.76, 11.72]], "Se": [[9.42, 9.0, 5.36], [1.69, 12.44, 8.47], [8.22, 0.38, 3.83], [3.5, 1.44, 9.14], [3.18, 13.05, 0.93], [0.41, 5.72, 5.74], [3.84, 4.63, 4.19], [3.2, 6.95, 7.51], [4.81, 10.58, 13.07], [11.4, 8.83, 11.79], [8.48, 9.34, 9.31], [5.66, 4.61, 8.81], [5.13, 12.15, 9.49], [9.22, 2.99, 6.65]], "Te": [[3.05, 7.33, 11.53], [0.83, 2.65, 11.75], [10.42, 3.55, 2.76], [4.62, 6.26, 0.75], [5.28, 9.94, 6.05], [2.57, 9.63, 2.64], [13.81, 8.45, 0.67], [0.01, 5.48, 9.36], [13.74, 12.91, 2.73], [13.9, 8.73, 8.67], [6.55, 6.11, 5.77], [7.19, 13.44, 13.41], [1.18, 1.63, 2.98], [8.0, 12.85, 6.85], [9.71, 2.35, 12.88], [10.96, 12.93, 11.09], [10.76, 6.2, 6.88], [4.7, 12.9, 4.08], [10.27, 11.58, 2.82], [7.67, 1.24, 9.72], [12.6, 0.37, 0.4], [6.92, 8.86, 2.42]]}}, "density": {"method": "The volume that VASP's r²SCAN+rVV10 gave after the learned potential's quench.", "known_error": "It was about 4% under the measured density in 32 chalcogenide glasses and films.", "g_per_cm3": 5.07}, "thermal_conductivity": {"method": "Calculated by the harmonic theory of Allen and Feldman, in r²SCAN+rVV10 without spin, by our plane-wave PAW DFT code. That relaxed the cell's atoms again at its volume, to 0.003 eV/Å, and found its force constants by perturbation theory, at 300 eV and Γ. They were interpolated to 4×4×4 wavevectors, with the long-ranged forces of the Born charges. A mode's diffusivity sums its couplings to the others by the heat flux, and we gave that sum's delta function a Gaussian's standard deviation of 0.41 meV, which is four spacings of the lower half of the modes. The modes have Bose–Einstein statistics, and the structure is frozen at every temperature. Anharmonicity, the long free paths of sound waves, any electrons' heat and a film's interfaces are left out.", "known_error": "It usually reads low, and it failed its check on changes. For about 35 chalcogenide glasses and films at room temperature, it gave a median of about 0.75 of the measured value, and 0.6 to 1.15 for eight in ten. Most bulk selenides read about 0.7, as did Ge₂Sb₂Te₅, the best-measured film, while one laboratory's films and two Te-rich glasses mostly read high. It followed the changes among bulk Ge–Ga–Se glasses, but among like tellurides it did worse than assuming none. Other temperatures are unchecked, and many such glasses soften or crystallise below 600 K.", "at_300_k_w_per_m_k": 0.163, "along_x_y_and_z_at_300_k_w_per_m_k": [0.167, 0.158, 0.164], "by_temperature_w_per_m_k": {"100 K": 0.148, "150 K": 0.157, "200 K": 0.16, "250 K": 0.162, "300 K": 0.163, "400 K": 0.164, "500 K": 0.165, "600 K": 0.165}}, "dielectric_response": {"method": "Perturbation theory in r²SCAN+rVV10 by our DFT code, on one shifted k-point, with the ions' part from the harmonic modes at Γ. One soft mode can dominate that part in a cell.", "known_error": "These weren't checked against measurements, and defect levels in a quenched cell's gap can inflate them. In 99 chalcogenide cells the electronic constant was a median 6% above that of a method in VASP, and the static one 9%. In this cell, the program warned that the k-points may be too few for this response.", "electronic_dielectric_constant": 16.1, "static_dielectric_constant": 24.8, "mean_born_charges_e": {"As": -0.18, "Ge": 1.85, "Se": -2.0, "Te": -1.34}}, "run_times": ["r²SCAN+rVV10 relaxation, perturbation theory with a field and Allen–Feldman sums in our DFT code (100 atoms): 937 s on 16 vCPUs (AMD EPYC)."]}